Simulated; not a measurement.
{"formula": "AuPS2", "space_group": "Cm", "property": "spin–orbit splittings at the band edges", "method": {"name": "r²SCAN with spin–orbit coupling", "program": "dft", "known_error": "In our tests on 11 semiconductors with no atom heavier than tellurium, r²SCAN's split-off energies were typically 5% under the measured ones (in Carrier and Wei, arXiv:cond-mat/0403409), while its gaps are usually too narrow, and its spin splittings have had only one test against measurement (Sakano et al., arXiv:1205.3005)."}, "notes": ["The bands, and so the gap, were made self-consistent with spin–orbit coupling, with no atom moved.", "Coordinates of k are in the reciprocal axes of the conventional cell."], "caution": "The crystal's structure or ground state is in some doubt; see the notes after the results.", "values": {"r²SCAN_gap_without_the_coupling_eV": 0.63, "r²SCAN_gap_with_the_coupling_eV": 0.59, "valence_top_at": "zone-boundary point k = (1, 0, 0)", "conduction_bottom_at": "near k = (1.09, 0.26, −0.48)", "valence_spin_splitting_meV": 0, "valence_spin_splitting_coefficient_α_eV_Å": 0.11, "conduction_spin_splitting_meV": 90}, "structure": {"cell": {"a": 11.543, "b": 3.591, "c": 4.294, "beta": 103.3}, "sites": [["Au", "2a", 0, 0, 0], ["P", "2a", 0.4394, 0, 0.2854], ["S", "2a", 0.282, 0, 0.3755], ["S", "2a", 0.5781, 0, 0.7058]], "relaxed_in": "r²SCAN+rVV10", "starting_structure": "a calculated one from the Alexandria database"}, "ground_state": {"method": "r²SCAN+rVV10", "program": "dft", "energy_above_hull_meV_per_atom": 18, "magnetic_order": "none"}, "notes_on_the_results": {"notes": ["Without the coupling, neither edge is a threefold level that lies clear of the other bands, so no split-off energy is given.", "Spins at the valence edge: the band's two branches lie within 1 meV of each other. Near the zone-boundary point k = (1, 0, 0) they part by 2αk, with a linear coefficient α of 0.11 eV Å along [0 1 0] and next to nothing across it. The spins keep mostly to one axis, along [3 0 1]. Their component along it makes up 92% of their squared length, with each direction of k weighted by its splitting squared. Rashba's pattern makes up 75% of the spins' squared length, with the same weights.", "Spins at the conduction edge: the band's two branches lie 90 meV apart. The edge is a valley away from the k-points at which time reversal makes them meet, so it has no linear coefficient. Of such points the band comes nearest to the edge at the zone-boundary point k = (0.5, 0.5, 0), 217 meV higher, near which its branches part by 2αk, with α of 0.25 eV Å roughly along [0 3 −1], 0.09 roughly along [0 1 2], and next to nothing at right angles to both.", "The remaining notes are on the crystal's structure and ground state.", "At its size, the gap in r²SCAN+rVV10 is typically 20 to 40% too narrow, by our tests, and can be under half the real one."]}, "run_times": {"this_property": ["r²SCAN single point, 2 runs (4 atoms): 6 s (120 k-points) and 12 s (450 k-points) on 4 vCPUs (AMD EPYC).", "r²SCAN single point with band energies, 4 runs (4 atoms, 280 k-points): from 9 s (bands at 58 k-points) to 15 s (bands at 406 k-points) on 4 vCPUs (AMD EPYC), summing to 44 s.", "r²SCAN+SOC single point with band energies (4 atoms, 200 k-points, with a search for the band edges over many further k-points): 11 s on 16 vCPUs (AMD EPYC).", "Together these used 7.1 vCPU-minutes."]}}